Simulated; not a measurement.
{"formula": "C14H18F6N2O2", "space_group": "P-1", "property": "Bader charges", "method": {"name": "r²SCAN+rVV10, with Bader's analysis of the density", "program": "our DFT code", "known_error": "In our tests on over 100 crystals, our DFT code's and VASP's mean charges of an element differed by 0.01 e in the median, and by about 0.3 e at most, in perchlorates, where our DFT code's match a calculation with all the electrons."}, "notes": ["Sites are numbered by element in the order of the structure's list, and are given only where an element's atoms differ by 0.05 e or more.", "A Bader charge is not an oxidation state: in a salt it's usually smaller, and in an alloy it also counts how the atoms share the space.", "Our own script averages the atoms' charges, and gives any maximum of the density on a bond between two like atoms of a non-metal or metalloid to those atoms.", "The remaining notes are on the crystal's structure and ground state.", "In a crystal of molecules, the gap in r²SCAN+rVV10 was typically 35 to 45% narrower than by G₀W₀ in our tests."], "values": {"mean_charges_e": {"C": 0.6, "H": 0.03, "O": -1.21, "N": -1.28, "F": -0.68}, "charges_of_unlike_sites_e": {"C1": 0.04, "C2": 1.61, "C3": 0.34, "C4": 0.02, "C5": 0.34, "C6": 0.01, "C7": 1.87, "H1": 0.07, "H2": 0.0, "H3": 0.02, "H4": 0.09, "H5": 0.02, "H6": 0.03, "H7": 0.01, "H8": 0.04, "H9": 0.01}, "mean_basin_volumes_Å3": {"C": 6.7, "H": 6.4, "O": 17.2, "N": 10.8, "F": 14.6}}, "structure": {"cell": {"a": 6.483, "b": 6.689, "c": 9.236, "alpha": 100.49, "beta": 108.74, "gamma": 102.16}, "sites": [["C", "2i", 0.025, 0.5002, 0.0872], ["C", "2i", 0.1012, 0.9277, 0.6768], ["C", "2i", 0.1492, 0.5737, 0.7112], ["C", "2i", 0.1644, 0.3478, 0.1355], ["C", "2i", 0.199, 0.334, 0.3041], ["C", "2i", 0.1945, 0.5543, 0.8797], ["C", "2i", 0.3434, 0.9914, 0.6737], ["H", "2i", 0.0455, 0.4205, 0.6268], ["H", "2i", 0.0781, 0.1886, 0.0531], ["H", "2i", 0.1255, 0.6614, 0.162], ["H", "2i", 0.287, 0.2178, 0.3356], ["H", "2i", 0.2786, 0.4299, 0.894], ["H", "2i", 0.2953, 0.4894, 0.3888], ["H", "2i", 0.3117, 0.7036, 0.9643], ["H", "2i", 0.3067, 0.618, 0.691], ["H", "2i", 0.3315, 0.3993, 0.1284], ["O", "2i", -0.0008, 0.0624, 0.6755], ["N", "2i", 0.0212, 0.7276, 0.6804], ["F", "2i", 0.3675, 0.8628, 0.5546], ["F", "2i", 0.3951, 0.1887, 0.6595], ["F", "2i", 0.5013, 0.9882, 0.8109]], "relaxed_in": "r²SCAN+rVV10", "starting_structure": "a measured one from the Crystallography Open Database"}, "ground_state": {"method": "r²SCAN+rVV10", "program": "our DFT code", "energy_above_hull_meV_per_atom": 253, "magnetic_order": "none"}, "notes_on_the_results": {"notes": ["The remaining notes are on the crystal's structure and ground state.", "Its volume ends 5% smaller than in the measured structure from which it began. The calculation leaves out thermal and zero-point expansion."]}, "run_times": {"this_property": ["Our DFT code, r²SCAN+rVV10 single point with Bader charges (42 atoms, 120 k-points): 20 s on 16 vCPUs (AMD EPYC)."]}}